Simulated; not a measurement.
{"material": "amorphous In₆₅Ga₂₃Ge₁₂ oxide", "family": "amorphous oxide semiconductors", "design": {"base": "In", "second": "Ge", "second_percent": 12, "third": "Ga", "third_percent": 23, "fourth": null, "fourth_percent": 0}, "nominal_atomic_percent": {"Ga": 8.98, "Ge": 4.69, "In": 25.39, "O": 60.94}, "method": "One cell of this glass, which learned potentials quenched from the melt and DFT then relaxed. One cell's values scatter about the glass's. Springs kept the hot anions from pairing. So fast a quench leaves more disorder than a real glass has, and the composition may really crystallise or unmix. VASP then calculated the cells in r²SCAN+rVV10 at one k-point, without spin. A cell counts as relaxed if no force is over 0.15 eV/Å. A learned potential proposes how the ions follow a strain or a field, and directions in which it slides are pinned. That can leave one cell's modulus a fifth too high. The moduli are Voigt's averages, an upper bound. Neighbours are counted within 1.32 times the cation's usual distance to its three nearest anions, and their means are over the cations. The mean bond length averages each kind of bond's median. The formation energy is from the elements' crystals and molecules, whose runs had their own cutoff and k-meshes, with no correction. The electrons' responses are plain r²SCAN's. ε∞ is from our DFT code, by perturbation theory on a 3×3×3 mesh, with the cells as VASP had relaxed them. The ions' part of κ is VASP's, with Born charges from a finite field at one k-point. The spectrum is VASP's, of independent electrons on a 3×3×3 mesh, with the empty bands raised by HSE06's shift. Tauc's line is fitted where α is 30,000 to 200,000 per cm, and no gap is given where it ends well below the cells' lowest transitions. The index is at 633 nm, from our DFT code's ε∞, with that spectrum's dispersion.", "check_against_measurements": {"summary": "Against measurements on dense films and bulk glasses of oxides and oxynitrides, this method's mean error, and its root-mean-square error in a change, were: density 1% low and 5% (45 cases); Young's modulus 18% low and 21% (29 cases); index 1% high and 3% (34 cases); dielectric constant κ 3% low and 37% (76 cases); Tauc gap 13% low and 23% (31 cases, and 1 with no value). Over amorphous materials of all sorts, they were 1% high and 2% for 50 bond lengths, and 1% high and 13% for 53 coordination numbers. No formation energy or thermal conductivity was compared. Those cases had ε∞ from VASP's finite field at one k-point, so the index and κ with our DFT code's ε∞ haven't been compared with measurements.", "properties": {"density": {"bar": "met", "least_change_taken_as_resolved": "12%"}, "Young's modulus": {"bar": "missed, with an error in a change of 21% (23% among films), against a bar of 11% and 64% for predicting no change", "least_change_taken_as_resolved": "26%"}, "refractive index": {"bar": "missed, with an error in a change of 4.1% among films, against a bar of 3.5% and 19% for predicting no change", "least_change_taken_as_resolved": "7%"}, "dielectric constant κ": {"bar": "missed, with an error in a change of 37% (45% among films), against a bar of 15% and 90% for predicting no change", "least_change_taken_as_resolved": "57%"}, "mean bond length": {"bar": "missed, with an error in a change of 2.7% among films, against a bar of 2% and 22% for predicting no change", "least_change_taken_as_resolved": "4%"}, "mean coordination number": {"bar": "missed, with an error in a change of 13% (15% among films), against a bar of 10% and 69% for predicting no change", "least_change_taken_as_resolved": "17%"}}}, "atoms_in_the_cell": {"Ga": 9, "Ge": 5, "In": 25, "O": 61}, "density_g_per_cm3": 6.364, "youngs_modulus_gpa": 98.274, "mean_coordination": 5.385, "mean_bond_length_angstrom": 2.093, "formation_energy_ev_per_atom": -1.838, "static_dielectric_constant": 15.773, "refractive_index": 2.092, "bulk_modulus_gpa": 99.886, "shear_modulus_gpa": 36.779, "electronic_dielectric_constant": 4.167, "hse06_gap_between_levels_at_gamma_ev": 2.377, "failures": [], "structure_from_the_learned_potential": {"cubic_cell_side_angstrom": 10.843, "positions_angstrom": {"Ga": [[7.165, 8.668, 5.54], [6.117, 7.017, 7.998], [7.564, 0.812, 6.284], [1.318, 5.752, 2.279], [6.805, 1.333, 0.413], [3.748, 8.498, 2.176], [2.925, 3.353, 0.477], [0.015, 2.709, 1.792], [7.892, 2.068, 3.253]], "Ge": [[0.331, 6.181, 5.997], [4.063, 6.083, 4.251], [5.804, 10.785, 3.319], [7.747, 4.144, 8.106], [2.388, 10.773, 7.461]], "In": [[2.857, 7.203, 7.714], [5.018, 3.452, 2.708], [0.387, 8.274, 9.378], [2.562, 3.843, 7.914], [4.461, 1.871, 5.566], [8.294, 7.299, 10.123], [8.98, 5.162, 2.035], [3.004, 0.713, 2.674], [4.174, 9.83, 10.446], [3.297, 6.401, 10.629], [9.015, 10.41, 1.296], [2.156, 8.752, 5.1], [7.479, 5.282, 4.999], [7.573, 10.196, 8.954], [6.162, 4.535, 10.685], [9.733, 7.684, 3.843], [1.281, 0.641, 10.158], [6.57, 7.647, 2.039], [0.955, 8.961, 1.647], [10.356, 2.414, 7.326], [4.963, 2.005, 8.617], [10.488, 0.572, 4.196], [0.169, 4.598, 9.927], [1.51, 3.373, 4.474], [10.02, 9.685, 6.942]], "O": [[3.418, 2.735, 4.029], [0.952, 2.742, 8.758], [10.237, 6.581, 10.054], [8.057, 3.901, 3.445], [3.924, 2.162, 1.459], [5.971, 1.367, 6.911], [4.768, 7.372, 3.229], [2.466, 10.41, 0.762], [1.32, 4.729, 6.215], [6.615, 2.971, 1.202], [4.463, 4.912, 0.937], [2.716, 5.282, 3.472], [0.857, 7.162, 4.578], [2.405, 9.406, 3.185], [4.527, 6.421, 8.652], [3.469, 6.989, 5.634], [8.996, 8.746, 5.42], [0.668, 10.182, 5.588], [7.38, 5.976, 0.768], [10.523, 6.73, 2.111], [10.774, 9.834, 0.065], [5.395, 4.928, 4.236], [4.718, 7.994, 0.583], [9.036, 0.761, 7.468], [7.451, 3.814, 6.455], [7.905, 6.681, 3.398], [10.775, 2.339, 5.377], [1.283, 2.3, 0.484], [1.958, 5.572, 8.928], [4.324, 0.055, 4.377], [2.564, 1.35, 6.528], [7.137, 0.443, 2.084], [1.816, 4.899, 0.625], [3.274, 0.37, 8.987], [9.486, 1.526, 2.307], [7.271, 5.719, 8.809], [3.736, 3.299, 9.682], [6.572, 7.034, 6.2], [9.807, 3.859, 0.639], [4.772, 10.161, 1.962], [9.464, 3.993, 8.39], [3.092, 9.267, 6.896], [8.328, 0.633, 10.443], [0.332, 4.201, 2.933], [7.098, 9.92, 6.873], [2.495, 8.231, 9.609], [9.546, 5.921, 5.492], [10.216, 9.611, 2.896], [0.717, 7.468, 7.216], [6.053, 1.814, 3.813], [6.621, 8.326, 9.196], [2.28, 7.35, 1.547], [4.313, 3.398, 7.041], [6.65, 9.295, 3.858], [8.401, 0.912, 4.679], [0.829, 10.458, 8.32], [9.282, 8.845, 8.7], [5.741, 0.421, 9.974], [1.141, 1.527, 3.075], [6.755, 3.154, 9.213], [7.987, 8.642, 0.897]]}}, "structure_relaxed_by_dft": {"cubic_cell_side_angstrom": 10.807, "positions_angstrom": {"Ga": [[7.127, 8.628, 5.509], [6.077, 6.989, 7.965], [7.533, 0.808, 6.259], [1.304, 5.736, 2.29], [6.801, 1.378, 0.384], [3.734, 8.464, 2.176], [2.941, 3.348, 0.484], [0.019, 2.701, 1.787], [7.871, 2.06, 3.235]], "Ge": [[0.319, 6.167, 5.994], [4.058, 6.047, 4.267], [5.79, 10.752, 3.296], [7.739, 4.109, 8.083], [2.377, 10.748, 7.42]], "In": [[2.848, 7.181, 7.707], [5.022, 3.446, 2.689], [0.376, 8.244, 9.356], [2.562, 3.833, 7.879], [4.454, 1.877, 5.529], [8.248, 7.282, 10.076], [8.927, 5.144, 2.004], [2.996, 0.715, 2.653], [4.188, 9.792, 10.408], [3.27, 6.381, 10.611], [8.983, 10.39, 1.275], [2.181, 8.72, 5.082], [7.46, 5.249, 4.993], [7.531, 10.173, 8.914], [6.092, 4.55, 10.616], [9.692, 7.669, 3.821], [1.288, 0.649, 10.12], [6.547, 7.63, 2.033], [0.943, 8.93, 1.641], [10.332, 2.381, 7.314], [4.94, 1.997, 8.584], [10.456, 0.555, 4.185], [0.169, 4.583, 9.896], [1.503, 3.353, 4.465], [10.001, 9.633, 6.922]], "O": [[3.405, 2.716, 3.976], [0.98, 2.688, 8.742], [10.191, 6.552, 10.025], [8.028, 3.893, 3.433], [3.96, 2.122, 1.424], [5.939, 1.355, 6.891], [4.748, 7.346, 3.253], [2.464, 10.363, 0.745], [1.301, 4.704, 6.208], [6.614, 3.015, 1.186], [4.43, 4.9, 0.983], [2.697, 5.255, 3.495], [0.85, 7.142, 4.565], [2.385, 9.389, 3.173], [4.504, 6.349, 8.652], [3.455, 6.949, 5.653], [8.965, 8.728, 5.401], [0.697, 10.145, 5.58], [7.327, 5.968, 0.754], [10.478, 6.721, 2.092], [10.737, 9.814, 0.056], [5.389, 4.888, 4.251], [4.705, 7.943, 0.582], [9.004, 0.742, 7.451], [7.466, 3.75, 6.428], [7.871, 6.66, 3.393], [10.729, 2.322, 5.361], [1.309, 2.296, 0.501], [1.923, 5.554, 8.887], [4.315, 0.034, 4.37], [2.551, 1.375, 6.489], [7.109, 0.468, 2.057], [1.802, 4.883, 0.63], [3.272, 0.384, 8.947], [9.459, 1.515, 2.291], [7.249, 5.693, 8.766], [3.777, 3.35, 9.652], [6.53, 6.985, 6.162], [9.765, 3.834, 0.625], [4.769, 10.115, 1.933], [9.46, 3.974, 8.37], [3.11, 9.239, 6.884], [8.323, 0.658, 10.379], [0.309, 4.194, 2.941], [7.039, 9.874, 6.845], [2.488, 8.208, 9.585], [9.483, 5.918, 5.531], [10.173, 9.586, 2.884], [0.707, 7.475, 7.196], [6.028, 1.811, 3.818], [6.54, 8.317, 9.165], [2.268, 7.319, 1.558], [4.31, 3.413, 6.99], [6.645, 9.256, 3.815], [8.371, 0.888, 4.653], [0.823, 10.417, 8.287], [9.224, 8.797, 8.67], [5.729, 0.428, 9.936], [1.135, 1.518, 3.064], [6.74, 3.125, 9.194], [7.949, 8.632, 0.877]]}}, "run_times": ["r²SCAN response to a field in our DFT code, 4 runs (97 to 100 atoms): 27 to 30 s each on one H100."]}